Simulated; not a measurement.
{"formula": "V2W3", "space_group": "P-1", "property": "optical response and colour of a metal", "method": {"name": "r²SCAN", "program": "dft", "known_error": "In our tests on 21 metals, its reflectance near 633 nm missed the measured one by 4 percentage points in the median, but by 19 to 28 in copper, TiN and AuAl₂, and in an earlier test by 38 in VN."}, "notes": ["The spectrum is that of independent particles, without local fields or spin–orbit coupling. The free electrons' damping isn't calculated, but taken as 0.1 eV. The transitions between bands are smeared by 0.1 eV, and their lifetimes, which would smooth peaks and dips, are left out.", "A reflectance is a flat surface's at normal incidence, and the colour is that of its mirror reflection in daylight. They and ε are means over polarisations. The film is free-standing and has that mean ε, and the sunlight is AM1.5G. The sphere is far smaller than the wavelength, and a value for a range is a mean over photon energy.", "The lowest plasmon is taken as the first energy at which ε₁ rises through zero with an ε₂ under 2, or under 5 if that zero is sharp. The strongest peak of energy loss can lie far higher. Over 8 eV ε₁ often grazes zero, so the plasmon can be many eV wide, and another zero could have counted. Its energy hasn't been tested against measurement."], "structure": {"cell": {"a": 5.12, "b": 5.127, "c": 6.74, "alpha": 69.81, "beta": 78.31, "gamma": 63.36}, "sites": [["V", "2i", 0.0492, 0.252, 0.3978], ["V", "2i", 0.2483, 0.2508, 0.001], ["W", "2i", 0.1482, 0.75, 0.2015], ["W", "2i", 0.3486, 0.7492, 0.8006], ["W", "2i", 0.4494, 0.2477, 0.603]], "relaxed_in": "r²SCAN", "starting_structure": "a calculated one from the Alexandria database"}, "values": {"unscreened_plasma_energy_of_free_electrons_eV": 5.85, "least_unscreened_plasma_energy_over_polarisations_eV": 5.38, "polarisation_of_plasmon_and_onset": "in the direction in which the crystal conducts best", "lowest_plasmon_eV": 10.81, "interband_onset_eV": null, "reflectance_percent": {"450 nm": 55, "550 nm": 55, "633 nm": 58, "650 nm": 58}, "permittivity_at_633_nm": {"ε1": -1.1, "ε2": 24}, "interband_ε2": {"0.5 eV": 89, "0.75 eV": 47, "1 eV": 35, "1.25 eV": 31, "1.5 eV": 29, "2 eV": 24, "3 eV": 20, "5 eV": 22}, "plasmonic_quality_−ε1/ε2_at_633_nm": 0.04, "colour_CIELAB": {"L*": 79, "a*": 1, "b*": 1, "C*": 2}, "sunlight_absorbed_by_an_opaque_piece_percent": 36, "daylight_through_a_10_nm_film_percent": 19, "width_of_hyperbolic_range_eV": 0.0, "absorption_of_a_small_sphere_in_water_um2_per_um3": {"400 to 700 nm": 11, "700 to 1350 nm": 4.3}, "mean_interband_ε2_from_800_to_2500_nm": 41}, "ground_state": {"method": "r²SCAN", "program": "dft", "energy_above_hull_meV_per_atom": 5, "magnetic_order": "none"}, "notes_on_the_results": {"notes": ["The free electrons' plasma energy is 5.85 eV (6.5 at 58° from a, 5.6 at 29° from b and 5.4 at 23° from c). The plasmon is given for light polarised in the direction in which the crystal conducts best. That polarisation's ε₁ first rises through zero at 2.00 eV, but with an ε₂ of 24 that is too damped to count as a plasmon. The lowest zero that is sharp, or has little loss, is the plasmon at 10.81 eV.", "Up to 8 eV, the mean ε₂ of the transitions between bands has a local peak of 22 at 4.8 eV. For light polarised in the direction in which the crystal conducts best, the ε₂ of the transitions between bands is already over 1 at 0.3 eV, the lowest energy that is looked at, so no onset is given. A clear window, in which it stays under 1 just above the plasmon, is looked for only where the plasmon lies under 5 eV.", "The absorption of a small sphere of it in water has no strong, clear peak between 0.5 and 5 eV, but rises to 24 μm² per μm³ by 5 eV. The sphere's plasmon needs ε₁ near −3.5 and a small ε₂.", "From 2.79 eV to 3.19 eV, ε₁ is negative for one polarisation and positive for another, and that is the widest of several such stretches. But to count as hyperbolic it has to be larger in size than ε₂ in both, and no such range is 0.05 eV wide. Within that stretch it comes nearest at 2.96 eV, where ε is −0.58 + 21i at 36° from c and 0.79 + 20i at 21° from a."]}, "run_times": {"this_property": ["r²SCAN single point with independent-particle optics (10 atoms, 432 k-points, 96 empty bands): 57 min on 16 vCPUs (AMD EPYC)."]}}